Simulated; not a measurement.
{"formula": "Ba5B4TeO14", "space_group": "P4/mnc", "property": "lattice thermal conductivity", "of": {"temperature_K": 300}, "method": {"name": "the phonons' Boltzmann equation with three-phonon, four-phonon and isotope scattering, and wave-like tunnelling between branches, on forces from r²SCAN", "program": "The DFT code, phono3py 4.13 and FourPhonon 1.3, with our own scripts for the force constants", "known_error": "In our test of r²SCAN near 300 K on 7 crystals with such strongly damped phonons, it was typically a factor of 1.4 from the measured value, and mostly too low."}, "notes": ["The crystal is taken as perfectly ordered, and any mixing of its elements on one kind of site, as in a solid solution, would usually lower the conductivity, and greatly if their masses differ widely.", "The conductivity is a mean over directions, for the perfect lattice as it is at 0 K, whether or not that survives to this temperature.", "The force constants were fitted to the forces in 30 randomly displaced supercells, with Born charges found by perturbation theory with r²SCAN.", "The strongest bonds set the cubic forces' share, which says little of a loosely held atom.", "The carriers' medians are weighted by the heat that each mode carries, and that of the free path needn't be the product of the other two. These medians follow whichever modes still carry the heat, so more scattering can raise them.", "Branches are counted from the lowest at each wavevector.", "The phonons' mesh has 75 wavevectors, and a listed mode's share of the heat is that of all its equivalent wavevectors together. The modes nearest Γ also stand for the longer waves that the mesh misses, so their shares, and those of the lowest frequencies, depend on the mesh. The four-phonon rates are sampled at random, so the lifetime and share of a mode that is scattered mostly that way can be far off.", "Tunnelling between branches is in the conductivity, and is left out of the shares of the heat and of the medians.", "An element's sites are numbered in the order in which the structure lists them.", "Wavevectors q are in the reciprocal axes of the conventional cell.", "The values leave out spin–orbit coupling.", "The remaining notes are on the crystal's structure and ground state.", "The gap in r²SCAN is typically 20 to 30% too narrow, by our tests."], "caution": "Some of these results are doubtful; see the notes after them.", "values": {"conductivity_W_per_m_K": 0.85, "conductivity_by_axis_W_per_m_K": {"a": 0.91, "b": 0.91, "c": 0.73}, "isotopically_pure_conductivity_W_per_m_K": 0.86, "conductivity_in_100_nm_grains_W_per_m_K": 0.79, "conductivity_by_axis_within_one_100_nm_grain_W_per_m_K": {"a": 0.84, "b": 0.84, "c": 0.7}, "frequency_below_which_heat_is_carried_in_100_nm_grains_cm-1": {"50%": 52, "90%": 304}, "percent_of_heat_by_the_lowest_three_branches_in_100_nm_grains": 31, "lattice_thermal_diffusivity_mm2_per_s": 0.42, "isochoric_heat_capacity_MJ_per_m3_K": 2.03, "heat_carriers": {"median_free_path_nm": 5.5, "median_speed_km_per_s": 2.0, "median_lifetime_ps": 2.7, "percent_of_heat_capacity_that_carries_half_the_heat": 0.82}, "frequency_below_which_heat_is_carried_cm-1": {"50%": 46, "90%": 293}, "percent_of_heat_by_frequency_cm-1": {"0 to 50": 51, "50 to 100": 22, "100 to 150": 8, "150 to 200": 4, "200 to 250": 3, "250 to 300": 3, "300 to 350": 5, "over 350": 5}, "percent_of_heat_by_branch": {"1": 9, "2": 11, "3": 13, "4": 16, "5": 2, "6": 1, "7 to 144": 49}, "modes_that_carry_the_most_heat": [{"branch": 4, "at": "q = (1/5, 0, 0)", "equivalent_wavevectors": 4, "frequency_cm-1": 37, "speed_km_per_s": 4.1, "lifetime_ps": 7.2, "percent_of_heat": 12.7}, {"branch": 3, "at": "q = (1/5, 0, 0)", "equivalent_wavevectors": 4, "frequency_cm-1": 25, "speed_km_per_s": 2.7, "lifetime_ps": 10, "percent_of_heat": 8.0}, {"branch": 8, "at": "q = (1/5, 1/5, 0)", "equivalent_wavevectors": 4, "frequency_cm-1": 56, "speed_km_per_s": 4.0, "lifetime_ps": 3.6, "percent_of_heat": 5.5}, {"branch": 1, "at": "q = (1/5, 0, 1/3)", "equivalent_wavevectors": 8, "frequency_cm-1": 33, "speed_km_per_s": 2.0, "lifetime_ps": 4.7, "percent_of_heat": 4.1}, {"branch": 8, "at": "q = (0, 0, 1/3)", "equivalent_wavevectors": 2, "frequency_cm-1": 52, "speed_km_per_s": 4.2, "lifetime_ps": 2.8, "percent_of_heat": 3.6}, {"branch": 2, "at": "q = (1/5, 0, 1/3)", "equivalent_wavevectors": 8, "frequency_cm-1": 33, "speed_km_per_s": 2.0, "lifetime_ps": 3.5, "percent_of_heat": 3.1}, {"branch": 2, "at": "q = (1/5, 1/5, 0)", "equivalent_wavevectors": 4, "frequency_cm-1": 26, "speed_km_per_s": 2.0, "lifetime_ps": 8.5, "percent_of_heat": 3.0}, {"branch": 4, "at": "q = (2/5, 1/5, 0)", "equivalent_wavevectors": 8, "frequency_cm-1": 42, "speed_km_per_s": 2.0, "lifetime_ps": 5.0, "percent_of_heat": 2.9}], "heat_capacity_weighted_anharmonic_linewidth_percent_of_frequency": 5.4, "cubic_forces_at_classical_thermal_displacements_percent_of_harmonic": 14, "four_phonon_percent_of_heat_carrying_phonons_scattering": 25, "tunnelling_percent_of_conductivity": 39}, "structure": {"cell": {"a": 7.951, "c": 10.875}, "sites": [["Ba", "2a", 0, 0, 0], ["Ba", "8g", 0.1645, 0.6645, 0.25], ["B", "8h", 0.1494, 0.3721, 0], ["Te", "2b", 0, 0, 0.5], ["O", "4e", 0, 0, 0.3263], ["O", "8h", 0.2525, 0.5219, 0], ["O", "16i", 0.103, 0.3069, 0.1098]], "relaxed_in": "r²SCAN", "starting_structure": "a guess, made by putting other elements into another crystal's structure, and relaxing or resizing it with learned potentials"}, "ground_state": {"method": "r²SCAN", "program": "dft", "energy_above_hull_meV_per_atom": 0, "magnetic_order": "none"}, "notes_on_the_results": {"notes": ["The conductivity would be 25% higher without four-phonon scattering, and unchanged in the relaxation-time approximation.", "Our own correction for the longest sound waves, which phono3py's mesh samples poorly, gives 11% of the conductivity.", "The grains' walls are taken to scatter every phonon. The conductivity in grains includes 0.33 W/(m K) of tunnelling, which was calculated again with the walls' scattering added to the modes' widths. The values by axis within one grain include tunnelling.", "Tunnelling isn't calculated again for the mean values without four-phonon scattering and with one isotope of each element, but is held at 0.33 W/(m K).", "By the fitted force constants, the lowest optical mode at Γ is 8 cm⁻¹, with 67% of its kinetic energy on Ba (38% on Ba1 and 29% on Ba2), 22% on O (14% on O3) and 11% on Te; and the lowest mode of the waves that double the cell, at M, is 34 cm⁻¹, with 71% of its kinetic energy on Ba (55% on Ba2 and 16% on Ba1), 17% on O and 12% on Te. Under 40 cm⁻¹ the fit can be off by tens of cm⁻¹, and can hide a weak instability. A mode can be low because its atoms are heavy, so these shares needn't show which atom is held most loosely.", "At 300 K its phonons are strongly damped. Heat then also shifts their frequencies, which is left out, and can change the value by a third or more.", "In its harmonic spectrum, by frozen waves, a mode at Γ or on the zone's boundary is too soft, beside the calculation's noise, to be sure of its frequency or that it's real."]}, "run_times": {"this_property": ["Drawing of randomly displaced supercells: 4 s on 4 vCPUs (AMD EPYC).", "r²SCAN single point, 34 runs: from 11 s (144 atoms, 2 k-points) to 65 s (240 atoms, 3 k-points) on 16 vCPUs (AMD EPYC), summing to 16 min.", "r²SCAN DFPT permittivity and Born charges with their ground state (48 atoms, 3×3×3 k-mesh, further k-points of its own for the field's response): 37 s on 16 vCPUs (AMD EPYC).", "phono3py and FourPhonon, phonon Boltzmann transport with three-phonon scattering and randomly sampled four-phonon processes, after a fit of force constants to given forces (48 atoms, 75 three-phonon q-points): 13 min on 16 vCPUs (AMD EPYC).", "Together these used 7.9 vCPU-hours."]}}